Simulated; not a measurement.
{"formula": "Cu2Cr3TiS8", "space_group": "R-3m", "property": "magnetic ground state among collinear orders", "method": {"name": "r²SCAN", "program": "dft", "known_error": "On metals of V to Ni other than oxides and halides in our tests, it told rightly whether a magnet has a net moment or is an antiferromagnet in 82 of 96, made strong magnets' net moments 14% too large on average, and gave moments to 13 of 22 that have no magnetic order. Its competing phases and elements may have used one too. Put on one zero, their energies agreed within 0.13 meV per atom in nine of ten, but about one magnetic run in fifty ended in another state."}, "notes": ["The moments are spins alone, and a site's is that within a sphere whose radius is about 0.4 of its atom's shortest bond.", "A label such as S1 counts that element's sites, in the structure's order.", "The polarisation is averaged over about 0.1 eV.", "Moments that are too large can reverse the polarisation's sign, as they do in iron.", "In our tests r²SCAN made most magnetic metals' net moments too large, a few by over half. A weak moment can be several times too large, and even a large one may not be real.", "Without a U, r²SCAN can turn an insulating sulfide or selenide with moments into a metal, as r²SCAN did GaV₄S₈ in our tests, though most such metals had no gap in HSE06 either."], "caution": "Some of these results are doubtful; see the notes after them.", "values": {"magnetic_order": "ferromagnetic", "kind_of_order_is_decided_in_this_method": true, "net_moment_μB_per_formula_unit": 8.16, "magnetisation_T": 0.39, "site_moments_μB": {"Cu": -0.12, "Cr": 2.7, "Ti": 0.06, "S1": -0.1, "S2": -0.07}, "spin_polarisation_at_fermi_level_percent": 75, "list_of_orders": [{"order": "parallel spins", "energy_meV_per_magnetic_atom": 0}, {"order": "spins opposed in none of the Cr–Cr pairs at 3.53 Å and all at 5.97 Å", "energy_meV_per_magnetic_atom": 6.1}, {"order": "spins opposed in 1/3 of the Cr–Cr pairs at 3.53 Å and 1/6 at 5.97 Å", "energy_meV_per_magnetic_atom": 17.2}, {"order": "spins opposed in 1/3 of the Cr–Cr pairs at 3.53 Å and 1/3 at 5.97 Å", "energy_meV_per_magnetic_atom": 18.2}]}, "structure": {"cell": {"a": 7.054, "c": 16.823}, "sites": [["Cu", "6c", 0, 0, 0.3755], ["Cr", "9d", 0.5, 0, 0.5], ["Ti", "3a", 0, 0, 0], ["S", "6c", 0, 0, 0.2418], ["S", "18h", 0.159, 0.841, 0.0864]], "relaxed_in": "r²SCAN", "starting_structure": "a calculated one, made by putting other elements into a structure from the Materials Project or the Crystallography Open Database and relaxing it with the learned potential PET-OMat"}, "ground_state": {"method": "r²SCAN", "program": "dft", "energy_above_hull_meV_per_atom": 2}, "notes_on_the_results": {"notes": ["By their coarse meshes of k-points, the list's energies can be several meV off.", "This is the lowest state found from nine collinear starts. The list's distances and energies, per Cr, are from rougher runs with fewer k-points, on the structure relaxed from parallel spins. With the full k-points, and relaxed only where that promised a gain, the best other state lies 5.9 meV per Cr higher. The list leaves out further states, from +33 up."]}}